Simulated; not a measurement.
{"material": "amorphous Zr₀.₇Ta₀.₃O₂.₁₅ on Si₃Ge", "family": "amorphous insulators on silicon, germanium and other cubic channels", "design": {"channel": "Si3Ge", "host": "Zr", "guest": "Ta", "share": 0.3, "nitrogen": 0}, "what": "one cell of amorphous Zr₀.₇Ta₀.₃O₂.₁₅", "formula": "Ta10Zr23O71", "method": "Quenched from the melt with the learned potential PET-MAD, which also gave the vibrations, and relaxed with its cell in r²SCAN (our DFT code). The gap with vibrations is from one snapshot, so its difference from the gap at rest is noisy. A gap is at Γ. It passes over one filled level for every 20 anions, and up to as many empty ones that are spread over fewer than ten atoms. The optical permittivity is from r²SCAN in VASP.", "check_against_measurements": {"summary": "This method failed its check, against internal photoemission from one group on 12 channels and photoemission from seven groups on silicon. Between channels, a change in the insulator's conduction edge over the channel's valence edge was 0.68 eV off (root mean square), where 0.5 was allowed and predicting no change gives 0.70. A change of insulator was 0.69 eV off for electrons, against 0.64, and 0.87 for holes, against 0.92. Without silica, both were about twice as far off as predicting no change. Against internal photoemission, the conduction edges of insulators other than silica lay 0.5 eV too low on silicon, on average, and 0.5 eV too high on germanium. Barriers for holes were 0.7 eV too high on average, and Al₂O₃'s and HfO₂'s on silicon 0.9 to 2.3 eV too high. Nine of the alloy channels weren't compared, SiGe among them. The channel's gap, which the barrier for electrons subtracts, is unchecked, as are the density, the permittivity and the bonds.", "properties": {}}, "caveats": ["By our own rule, a cell is partly crystallised if its cations' strongest Bragg peak is over half a perfect crystal's. Glassy ones have 0.15 to 0.4 of it, and some lie between.", "The hybrid's gaps of these glasses can miss those of real films by about 2 eV either way. Silica's is 9.9 eV against a measured 8.9 (Afanas'ev and Stesmans, 2000)."], "quench_ps": 13.8, "partly_crystallised": false, "density_g_cm3": 5.912, "optical_permittivity_zz": 4.327, "gap_ev": {"r2scan": 4.193, "hse06": 5.28, "dielectric_dependent_pbe0": 5.869, "dielectric_dependent_pbe0_with_vibrations": 5.53}, "cations": {"Ta": {"anions_around": 5.6, "median_bond_angstrom": 1.946}, "Zr": {"anions_around": 6.087, "median_bond_angstrom": 2.108}}, "largest_force_left_ev_angstrom": 0.044, "structure_from_learned_potential": {"lattice_angstrom": [[11.229, 0.0, 0.0], [0.0, 11.229, 0.0], [0.0, 0.0, 11.229]], "sites_fractional": [["O", 0.4773, 0.8761, 0.971], ["Ta", 0.9984, 0.4692, 0.0924], ["Zr", 0.2124, 0.0951, 0.357], ["Zr", 0.6254, 0.4854, 0.4691], ["O", 0.3683, 0.6476, 0.0061], ["O", 0.2293, 0.3579, 0.8363], ["O", 0.2045, 0.288, 0.3913], ["Zr", 0.1252, 0.3546, 0.5336], ["Ta", 0.8333, 0.4162, 0.6851], ["Zr", 0.2835, 0.6551, 0.1756], ["O", 0.6314, 0.1786, 0.8507], ["O", 0.4442, 0.769, 0.689], ["Zr", 0.7177, 0.0958, 0.6931], ["Zr", 0.3171, 0.1233, 0.6683], ["O", 0.9722, 0.5439, 0.2433], ["O", 0.8663, 0.0962, 0.0907], ["O", 0.1608, 0.7306, 0.0602], ["O", 0.4546, 0.308, 0.2853], ["Zr", 0.2616, 0.8294, 0.663], ["O", 0.6187, 0.8785, 0.2152], ["Zr", 0.0207, 0.1967, 0.1202], ["Ta", 0.3952, 0.4333, 0.692], ["O", 0.1538, 0.7572, 0.2845], ["O", 0.1096, 0.3485, 0.1722], ["O", 0.8078, 0.7939, 0.0252], ["O", 0.3772, 0.0948, 0.8472], ["O", 0.0227, 0.9096, 0.8784], ["O", 0.0799, 0.9782, 0.4305], ["O", 0.9904, 0.3448, 0.9569], ["Zr", 0.4492, 0.7246, 0.87], ["O", 0.5246, 0.5054, 0.6212], ["O", 0.1683, 0.983, 0.6835], ["Zr", 0.5692, 0.4349, 0.1903], ["O", 0.6222, 0.6841, 0.8904], ["O", 0.5906, 0.3141, 0.486], ["O", 0.1237, 0.1586, 0.9644], ["O", 0.9679, 0.2756, 0.4419], ["Zr", 0.3016, 0.1485, 0.0097], ["O", 0.7035, 0.8318, 0.614], ["O", 0.9647, 0.7374, 0.4113], ["O", 0.417, 0.7596, 0.2232], ["O", 0.5463, 0.0736, 0.2749], ["Zr", 0.8873, 0.4127, 0.3441], ["O", 0.8988, 0.3363, 0.1726], ["O", 0.318, 0.969, 0.303], ["O", 0.2707, 0.9625, 0.0581], ["Ta", 0.1134, 0.6433, 0.4097], ["O", 0.4735, 0.3859, 0.8662], ["O", 0.6814, 0.0033, 0.0164], ["Ta", 0.0755, 0.2769, 0.8283], ["O", 0.2223, 0.5406, 0.3128], ["O", 0.5188, 0.5536, 0.3398], ["Zr", 0.4412, 0.9418, 0.1825], ["O", 0.4651, 0.0887, 0.0635], ["O", 0.0254, 0.9165, 0.1053], ["O", 0.77, 0.2603, 0.6588], ["O", 0.2667, 0.4524, 0.5868], ["O", 0.1655, 0.2245, 0.654], ["O", 0.2538, 0.8116, 0.842], ["Zr", 0.2839, 0.3565, 0.235], ["O", 0.75, 0.4073, 0.8342], ["O", 0.0301, 0.106, 0.2726], ["O", 0.8737, 0.5558, 0.0091], ["O", 0.1545, 0.5169, 0.0378], ["O", 0.5178, 0.8294, 0.447], ["Zr", 0.868, 0.9523, 0.9775], ["Zr", 0.7143, 0.039, 0.2083], ["Zr", 0.5876, 0.7245, 0.3132], ["Zr", 0.015, 0.8839, 0.2914], ["O", 0.8232, 0.5888, 0.6815], ["O", 0.1962, 0.7111, 0.5365], ["Ta", 0.5438, 0.0257, 0.92], ["O", 0.2406, 0.1664, 0.1913], ["O", 0.3488, 0.1387, 0.4797], ["Ta", 0.1548, 0.8693, 0.984], ["O", 0.7574, 0.1646, 0.3351], ["Ta", 0.6217, 0.3392, 0.9254], ["O", 0.377, 0.9584, 0.612], ["O", 0.4202, 0.2678, 0.6703], ["O", 0.0307, 0.5028, 0.4681], ["Ta", 0.5448, 0.8871, 0.5975], ["O", 0.708, 0.6609, 0.4379], ["O", 0.9847, 0.1509, 0.7781], ["Zr", 0.8356, 0.7219, 0.5664], ["O", 0.3296, 0.3159, 0.0521], ["O", 0.5789, 0.9688, 0.7639], ["O", 0.9986, 0.3876, 0.7034], ["O", 0.3854, 0.4946, 0.1526], ["O", 0.9656, 0.8122, 0.6454], ["O", 0.6138, 0.2832, 0.0823], ["Zr", 0.9013, 0.1083, 0.4152], ["O", 0.6673, 0.6406, 0.1696], ["O", 0.8642, 0.0475, 0.5799], ["O", 0.8012, 0.4409, 0.5145], ["Zr", 0.3149, 0.4735, 0.9602], ["Zr", 0.5146, 0.1791, 0.4172], ["Ta", 0.7286, 0.6448, 0.0155], ["O", 0.8465, 0.9499, 0.3084], ["O", 0.5963, 0.0553, 0.5528], ["O", 0.3555, 0.5652, 0.7996], ["O", 0.7121, 0.4297, 0.3009], ["O", 0.6259, 0.4902, 0.0199], ["O", 0.8198, 0.9919, 0.8059], ["Zr", 0.9854, 0.9761, 0.7049]]}, "structure_after_r2scan": {"lattice_angstrom": [[10.991, -0.105, -0.009], [-0.105, 11.559, 0.044], [-0.009, 0.044, 11.153]], "sites_fractional": [["O", 0.4733, 0.872, 0.9527], ["Ta", 0.001, 0.4694, 0.0923], ["Zr", 0.2102, 0.0977, 0.3578], ["Zr", 0.6208, 0.4885, 0.4697], ["O", 0.3712, 0.6437, 0.0062], ["O", 0.2346, 0.3598, 0.832], ["O", 0.2055, 0.2873, 0.3944], ["Zr", 0.1228, 0.3498, 0.5356], ["Ta", 0.8364, 0.4213, 0.6872], ["Zr", 0.28, 0.6492, 0.1724], ["O", 0.6348, 0.1798, 0.8558], ["O", 0.4416, 0.7751, 0.6842], ["Zr", 0.7206, 0.1062, 0.6942], ["Zr", 0.3204, 0.1218, 0.6657], ["O", 0.9809, 0.5403, 0.2446], ["O", 0.8634, 0.0921, 0.0915], ["O", 0.1596, 0.729, 0.0571], ["O", 0.4641, 0.3109, 0.2853], ["Zr", 0.2574, 0.8334, 0.6605], ["O", 0.6114, 0.8782, 0.2126], ["Zr", 0.0046, 0.2068, 0.1147], ["Ta", 0.3931, 0.4259, 0.6953], ["O", 0.1481, 0.7471, 0.2824], ["O", 0.1161, 0.3462, 0.1667], ["O", 0.8092, 0.7889, 0.0089], ["O", 0.3762, 0.0954, 0.8496], ["O", 0.0247, 0.9184, 0.879], ["O", 0.0636, 0.9824, 0.4221], ["O", 0.988, 0.3434, 0.9576], ["Zr", 0.4471, 0.7178, 0.8625], ["O", 0.5263, 0.5002, 0.6261], ["O", 0.1692, 0.9873, 0.6785], ["Zr", 0.5707, 0.4355, 0.1898], ["O", 0.6202, 0.6757, 0.8855], ["O", 0.5945, 0.3193, 0.4876], ["O", 0.1259, 0.1662, 0.9711], ["O", 0.9583, 0.2775, 0.4446], ["Zr", 0.3076, 0.1502, 0.017], ["O", 0.7021, 0.8297, 0.6167], ["O", 0.961, 0.7299, 0.4147], ["O", 0.41, 0.7586, 0.2247], ["O", 0.5311, 0.0642, 0.2799], ["Zr", 0.889, 0.4163, 0.3503], ["O", 0.8955, 0.3425, 0.1739], ["O", 0.2922, 0.9563, 0.3101], ["O", 0.2678, 0.9626, 0.0605], ["Ta", 0.1162, 0.637, 0.4109], ["O", 0.4779, 0.3842, 0.867], ["O", 0.6805, 0.9955, 0.0129], ["Ta", 0.078, 0.2754, 0.8305], ["O", 0.227, 0.5407, 0.3176], ["O", 0.517, 0.5566, 0.3373], ["Zr", 0.424, 0.9387, 0.1948], ["O", 0.4678, 0.0768, 0.0656], ["O", 0.0209, 0.9069, 0.1101], ["O", 0.7729, 0.2683, 0.661], ["O", 0.2672, 0.4489, 0.5853], ["O", 0.1675, 0.2225, 0.6547], ["O", 0.248, 0.8107, 0.8395], ["Zr", 0.2875, 0.3525, 0.2379], ["O", 0.7559, 0.4086, 0.8381], ["O", 0.0335, 0.1325, 0.2727], ["O", 0.881, 0.5586, 0.0097], ["O", 0.1586, 0.518, 0.0373], ["O", 0.5205, 0.8375, 0.4403], ["Zr", 0.8654, 0.9499, 0.9774], ["Zr", 0.7019, 0.0335, 0.2056], ["Zr", 0.5851, 0.7245, 0.312], ["Zr", 0.009, 0.8704, 0.2963], ["O", 0.8334, 0.5907, 0.6895], ["O", 0.197, 0.7105, 0.5365], ["Ta", 0.5392, 0.0185, 0.9164], ["O", 0.2665, 0.1654, 0.2012], ["O", 0.3554, 0.1384, 0.4765], ["Ta", 0.1534, 0.8672, 0.9853], ["O", 0.7411, 0.1566, 0.3373], ["Ta", 0.6262, 0.3343, 0.9273], ["O", 0.3779, 0.9608, 0.6103], ["O", 0.4229, 0.2668, 0.6708], ["O", 0.0321, 0.4982, 0.4706], ["Ta", 0.547, 0.8935, 0.5923], ["O", 0.703, 0.6636, 0.4425], ["O", 0.9857, 0.1523, 0.7803], ["Zr", 0.8348, 0.7202, 0.5723], ["O", 0.3379, 0.3143, 0.0508], ["O", 0.5814, 0.9793, 0.7566], ["O", 0.0031, 0.3859, 0.7057], ["O", 0.3854, 0.4919, 0.1524], ["O", 0.9661, 0.8208, 0.6441], ["O", 0.6166, 0.2845, 0.0862], ["Zr", 0.8989, 0.1087, 0.4071], ["O", 0.6702, 0.6497, 0.1662], ["O", 0.8667, 0.0575, 0.5779], ["O", 0.8007, 0.4517, 0.5177], ["Zr", 0.3221, 0.4712, 0.962], ["Zr", 0.5282, 0.1822, 0.4157], ["Ta", 0.7304, 0.6416, 0.0113], ["O", 0.8438, 0.954, 0.3019], ["O", 0.6025, 0.0589, 0.5493], ["O", 0.359, 0.56, 0.8001], ["O", 0.7136, 0.437, 0.303], ["O", 0.6329, 0.4867, 0.022], ["O", 0.8197, 0.996, 0.8045], ["Zr", 0.9839, 0.9806, 0.7023]]}, "run_times": ["r²SCAN and HSE06 on the channel's crystal in our DFT code (8 atoms): 120 s on 16 vCPUs (Intel Xeon).", "melt, quench and vibrations of the glass with PET-MAD, 6 runs (104 atoms): 2,234 to 3,612 s each on 4 vCPUs (AMD EPYC).", "r²SCAN relaxation of the glass in our DFT code, 6 runs (104 atoms): 154 to 640 s each on 16 vCPUs (AMD EPYC, Intel Xeon).", "levels of the glass in our DFT code, once with HSE06 and twice with dielectric-dependent PBE0, 6 runs (104 atoms): 223 to 588 s each on 16 vCPUs (AMD EPYC, Intel Xeon).", "melt and quench of the insulator on the channel with PET-MAD, 10 runs (211 atoms): 660 to 1,141 s each on 16 vCPUs (AMD EPYC, Intel Xeon).", "r²SCAN relaxation of the stack in our DFT code, 10 runs (211 atoms): 143 to 467 s each on 16 vCPUs (Intel Xeon)."]}